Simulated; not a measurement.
{"formula": "Y3GaTe6", "space_group": "Cmc2_1", "property": "Bader charges", "method": {"name": "r²SCAN+rVV10, with Bader's analysis of the density", "program": "our DFT code", "known_error": "In our tests on over 100 crystals, our DFT code's and VASP's mean charges of an element differed by 0.01 e in the median, and by about 0.3 e at most, in perchlorates, where our DFT code's match a calculation with all the electrons."}, "notes": ["Sites are numbered by element in the order of the structure's list, and are given only where an element's atoms differ by 0.05 e or more.", "A Bader charge is not an oxidation state: in a salt it's usually smaller, and in an alloy it also counts how the atoms share the space.", "Our own script averages the atoms' charges, and gives any maximum of the density on a bond between two like atoms of a non-metal or metalloid to those atoms.", "The values leave out spin–orbit coupling.", "The remaining notes are on the crystal's structure and ground state.", "Without spin–orbit coupling, a narrow gap in r²SCAN+rVV10 of a compound of Sb, Te, Hg or Tl can be too wide as well as too narrow.", "With spin–orbit coupling a gap in r²SCAN+rVV10 is usually too narrow, so it needn't be nearer the real one than the gap without."], "caution": "The crystal's structure or ground state is in some doubt; see the notes after the results.", "structure": {"cell": {"a": 12.056, "b": 14.832, "c": 7.184}, "sites": [["Y", "4a", 0, 0.0938, 0], ["Y", "8b", 0.1809, 0.4034, 0.1126], ["Ga", "4a", 0, 0.295, 0.6459], ["Te", "4a", 0, 0.2789, 0.2848], ["Te", "4a", 0, 0.4597, 0.7949], ["Te", "8b", 0.1641, 0.0395, 0.3036], ["Te", "8b", 0.1696, 0.2305, 0.8319]], "relaxed_in": "r²SCAN+rVV10", "starting_structure": "a calculated one from the Alexandria database"}, "values": {"mean_charges_e": {"Y": 1.85, "Ga": 0.7, "Te": -1.04}, "charges_of_unlike_sites_e": {"Te1": -0.91, "Te2": -1.04, "Te3": -1.2, "Te4": -0.95}, "mean_basin_volumes_Å3": {"Y": 16.9, "Ga": 18.2, "Te": 42.1}}, "ground_state": {"method": "r²SCAN+rVV10", "program": "our DFT code", "energy_above_hull_meV_per_atom": 48, "magnetic_order": "none"}, "notes_on_the_results": {"notes": ["The remaining notes are on the crystal's structure and ground state.", "The ground state's band edges weren't searched for again with spin–orbit coupling, so its gap with that may be too wide."]}, "run_times": {"this_property": ["Our DFT code, r²SCAN+rVV10 single point with Bader charges (20 atoms, 72 k-points): 32 s on 16 vCPUs (AMD EPYC)."]}}